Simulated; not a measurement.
{"formula": "BaCa(BO3)F", "space_group": "Cm", "property": "second-order optical susceptibility", "method": {"name": "r²SCAN perturbation theory to third order, for the electrons at low frequency with the ions held", "program": "The DFT code, with our own scripts for the figures over directions", "known_error": "In our tests on 17 crystals with gaps over 1.5 eV in r²SCAN, a main entry was typically 15% from the one measured with infrared light and at worst 3 times it, in NaNO₂, and small entries were far rougher."}, "notes": ["The response has local fields but no excitons, and keeps r²SCAN's own gap, which is about 4.5 eV on its k-mesh, though a mesh can miss the band edges.", "d is half of χ⁽²⁾, in Voigt's notation with x, y and z along a, b and c. Symmetry, and Kleinman's at low frequency, gives the entries that aren't listed, and all change sign in the inverted crystal.", "A powder's d is Kurtz and Perry's root mean square over orientations, which ignores phase matching. The largest d is a size, without its sign.", "Miller's ratio is the powder's d over the cube of the mean linear susceptibility.", "The remaining notes are on the crystal's structure and ground state.", "The gap in r²SCAN is typically 20 to 30% too narrow, by our tests."], "values": {"powder_d_pm_per_V": 0.81, "largest_d_with_pump_and_harmonic_polarised_alike_pm_per_V": 1.11, "light_polarised_for_that_d": "at θ = 59° from z and φ = 0° from x", "d_pm_per_V": {"d32": -0.95, "d31": 0.94, "d11": 0.22, "d13": -0.14, "d12": -0.13, "d33": 0.04}, "refractive_indices_for_light_polarised": {"at θ = 8° from z and φ = 0° from x": 1.645, "at θ = 82° from z and φ = 180° from x": 1.686, "along b": 1.694}, "miller_ratio_pm_per_V": 0.137}, "structure": {"cell": {"a": 8.764, "b": 15.894, "c": 4.416, "beta": 90.69}, "sites": [["Ba", "2a", 0, 0, 0], ["Ba", "4b", 0.0787, 0.3494, 0.9376], ["Ca", "2a", 0.3355, 0, 0.4914], ["Ca", "4b", 0.4087, 0.3056, 0.4378], ["B", "2a", 0.7095, 0, 0.4639], ["B", "4b", 0.2193, 0.1629, 0.4528], ["O", "2a", 0.5913, 0, 0.6677], ["O", "4b", 0.1203, 0.0951, 0.4674], ["O", "4b", 0.1611, 0.244, 0.4467], ["O", "4b", 0.2697, 0.4252, 0.3629], ["O", "4b", 0.3756, 0.1508, 0.4449], ["F", "2a", 0.3105, 0, 0.9903], ["F", "4b", 0.4001, 0.3069, 0.9363]], "relaxed_in": "r²SCAN", "starting_structure": "a calculated one from the Materials Project"}, "ground_state": {"method": "r²SCAN", "program": "dft", "energy_above_hull_meV_per_atom": 7, "magnetic_order": "none"}, "notes_on_the_results": {"notes": ["The remaining notes are on the crystal's structure and ground state.", "The crystal's relaxation began in space group P1 with 21 atoms in the primitive cell, and ended within 0.03 Å of the higher symmetry of space group Cm."]}, "run_times": {"this_property": ["r²SCAN DFPT Raman tensors and χ⁽²⁾ with their ground state (21 atoms, 16 k-points, 45-point k-mesh for the density and further k-points of its own for the field's response): 2.4 min on 16 vCPUs (Intel Xeon)."]}}